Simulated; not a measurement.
{"series": "O in place of the X (X is the site's own atom), at the dangling bond that H158 leaves in a stack of Si₃N₄ on the polar faces of Al₀.₂₅Ga₀.₇₅N, and in stacks of the same bonding, by the channel's share of Al", "what_changes": "the channel's share of Al", "about": "These values are gathered from the members' own records, and the series may have further members that aren't given here. A pair of members is compared in the methods that have both. The methods disagree on it if two put it in opposite orders, each by more than any stated margin, and it's otherwise too close to tell if one is within that margin. Signs are counted likewise. A percentage is null where the mean size is within the margin. Agreement between methods doesn't show that they're right.", "quantities": [{"quantity": "the energy that passivation takes up, in eV, with atoms exchanged with their elements and the Fermi level at mid-gap in the material that each member names", "methods_and_checks": [{"for": ["0%: a dangling bond on N, backed by two Si and one Ga, with GaN"], "about": "Plane-wave PAW DFT, with waves that fade out about a cutoff of 510 eV and end at 561, the one k-point (¼, ¼, ¼) and 0.01 eV of Gaussian smearing. The meta-GGA r²SCAN and the screened hybrid HSE06 each relaxed all the atoms, at a fixed lattice. The learned potential PET-MAD proposed the forms. Each defect is in its lowest held charge, and a group such as OH is whole unless a note says otherwise. A layer's band edges are calculated apart, in the same functional on a k-mesh, and lined up by the potential at its inner atoms. They are the bulk material's, and lack a thin layer's confinement, though a monolayer's are those of the lone sheet. A crystal's have r²SCAN's shift from spin–orbit coupling, which nothing else has, and a glass's lie in the tails of its bands. Against 10 measured activation energies of H₂'s reaction with dangling bonds and of the H's loss, with zero-point terms, HSE06 was 0.35 eV off on average (16% of their size). That missed our marks, but beat predicting no change between like cases. The others' mean misses were: HISS 0.36 eV (17%), r²SCAN 0.39 eV (18%). At the Si and Ge of a channel, its barriers counted from H₂ in the gas were on average 0.33 eV too low (21%), and its energies to free an H atom 0.48 eV too high (18%). Some of the measured barriers count from H₂ dissolved in the oxide, which could move that first error by 0.1 eV (6%) either way. Those are all in Si, SiGe, SiC or SiO₂, and no other material's, passivant's or step's energy was checked. r²SCAN's anharmonic X–H stretches were on average 2.6% from 12 measured ones, some of them on free surfaces. That failed our check, as it did no better between like cases than predicting no change. Against 10 measured levels of dangling bonds at Si and SiC under SiO₂, HSE06 was 0.58 eV off on average (28% of the gap). That failed our check, as it did no better between like cases than predicting no change. On Si its +1/0 levels were on average 0.31 eV too low (28%), and its 0/−1 levels 0.13 eV too high (12%). On SiC those of a C adatom over a second-layer C, which may not be the measured centre, were 2.01 eV too high (62%). On the hollow site, which was tried afterwards, its +1/0 level was 0.43 eV too low (13%), and its 0/−1 level 0.92 eV too high (28%). Against 46 measured levels of main-group defects in bulk crystals, placed in the middle of such stacks' channels, HSE06 gave a value for 43, and was 0.13 eV off on average (7% of the gap). That missed our marks, but beat predicting no change between like cases. Against 24 measured levels of transition metals placed likewise, HSE06 was 0.18 eV off on average (13% of the gap). That passed our check. Against 9 measured levels in insulators, which are less surely assigned, HSE06 gave a value for 7, and was 0.54 eV off on average (8% of the insulator's calculated gap), mostly too low. That missed our marks, but beat predicting no change between like cases. Against 36 measured valence offsets at insulators, HSE06 was 0.73 eV off on average (36% of their size), mostly too low. That missed our marks, but beat predicting no change between like cases. HSE06's isotropic hyperfine couplings were a median of 22% from 9 measured ones. That missed our marks, but beat predicting no change between like cases. For Si₃N₄ on the polar faces of GaN, the HSE06 barrier for holes from amorphous Si₃N₄ into GaN, at its (0001) face, is 0.10 eV (23%) over the median of 4 laboratories' measurements, which span 1.6 eV. For Si₃N₄ on the polar faces of GaN, the HSE06 barrier for holes from GaN into amorphous Si₃N₄, at its (000-1) face, is 0.51 eV (11% of the latter layer's calculated gap) under the median of 2 laboratories' measurements. At the nitride's K centre (a dangling bond on Si with three N behind it), HSE06 had the neutral's spin on that Si, as measured, at 6 of 6 sites, and the measured negative U at 2 of 6 sites (with no value at 1). The mean of its two levels was 1.22 eV too low (27% of the gap). This is no independent check. "}, {"for": ["25%: a dangling bond on N, backed by two Si and one Ga, with Al₀.₂₅Ga₀.₇₅N"], "about": "Plane-wave PAW DFT, with waves that fade out about a cutoff of 510 eV and end at 561, the one k-point (¼, ¼, ¼) and 0.01 eV of Gaussian smearing. The meta-GGA r²SCAN and the screened hybrid HSE06 each relaxed all the atoms, at a fixed lattice. The learned potential PET-MAD proposed the forms. Each defect is in its lowest held charge, and a group such as OH is whole unless a note says otherwise. A layer's band edges are calculated apart, in the same functional on a k-mesh, and lined up by the potential at its inner atoms. They are the bulk material's, and lack a thin layer's confinement, though a monolayer's are those of the lone sheet. A crystal's have r²SCAN's shift from spin–orbit coupling, which nothing else has, and a glass's lie in the tails of its bands. Against 10 measured activation energies of H₂'s reaction with dangling bonds and of the H's loss, with zero-point terms, HSE06 was 0.35 eV off on average (16% of their size). That missed our marks, but beat predicting no change between like cases. The others' mean misses were: HISS 0.36 eV (17%), r²SCAN 0.39 eV (18%). At the Si and Ge of a channel, its barriers counted from H₂ in the gas were on average 0.33 eV too low (21%), and its energies to free an H atom 0.48 eV too high (18%). Some of the measured barriers count from H₂ dissolved in the oxide, which could move that first error by 0.1 eV (6%) either way. Those are all in Si, SiGe, SiC or SiO₂, and no other material's, passivant's or step's energy was checked. r²SCAN's anharmonic X–H stretches were on average 2.6% from 12 measured ones, some of them on free surfaces. That failed our check, as it did no better between like cases than predicting no change. Against 10 measured levels of dangling bonds at Si and SiC under SiO₂, HSE06 was 0.58 eV off on average (28% of the gap). That failed our check, as it did no better between like cases than predicting no change. On Si its +1/0 levels were on average 0.31 eV too low (28%), and its 0/−1 levels 0.13 eV too high (12%). On SiC those of a C adatom over a second-layer C, which may not be the measured centre, were 2.01 eV too high (62%). On the hollow site, which was tried afterwards, its +1/0 level was 0.43 eV too low (13%), and its 0/−1 level 0.92 eV too high (28%). Against 46 measured levels of main-group defects in bulk crystals, placed in the middle of such stacks' channels, HSE06 gave a value for 43, and was 0.13 eV off on average (7% of the gap). That missed our marks, but beat predicting no change between like cases. Against 24 measured levels of transition metals placed likewise, HSE06 was 0.18 eV off on average (13% of the gap). That passed our check. Against 9 measured levels in insulators, which are less surely assigned, HSE06 gave a value for 7, and was 0.54 eV off on average (8% of the insulator's calculated gap), mostly too low. That missed our marks, but beat predicting no change between like cases. Against 36 measured valence offsets at insulators, HSE06 was 0.73 eV off on average (36% of their size), mostly too low. That missed our marks, but beat predicting no change between like cases. HSE06's isotropic hyperfine couplings were a median of 22% from 9 measured ones. That missed our marks, but beat predicting no change between like cases. For Si₃N₄ on the polar faces of Al₀.₂₅Ga₀.₇₅N, the HSE06 barrier for holes from Al₀.₂₅Ga₀.₇₅N into amorphous Si₃N₄, at its (0001) face, is 0.83 eV (19% of the latter layer's calculated gap) under one laboratory's measurement. For Si₃N₄ on the polar faces of Al₀.₂₅Ga₀.₇₅N, the HSE06 barrier for electrons from Al₀.₂₅Ga₀.₇₅N into amorphous Si₃N₄, at its (0001) face, is 0.70 eV (94%) over one laboratory's measurement. At the nitride's K centre (a dangling bond on Si with three N behind it), HSE06 had the neutral's spin on that Si, as measured, at 6 of 6 sites, and the measured negative U at 2 of 6 sites (with no value at 1). The mean of its two levels was 1.22 eV too low (27% of the gap). This is no independent check. "}], "members": [{"member": "0%: a dangling bond on N, backed by two Si and one Ga, with GaN", "note": "At mid-gap HSE06 has the charge −1 when bare, and 0 with the passivant. With the passivant: In HSE06's charge +1 and 0 one of the stack's own H atoms has left its bond (Ga137–H160), which makes another defect. Its energy and levels include that reaction. ", "HSE06": -3.19, "HISS": -3.29, "r²SCAN": -3.01}, {"member": "25%: a dangling bond on N, backed by two Si and one Ga, with Al₀.₂₅Ga₀.₇₅N", "note": "At mid-gap HSE06 has the charge −1 when bare, and 0 with the passivant. With the passivant: In HSE06's charge −2 every held start rebonded, so that the defect left the site at which it was made, or spread into the glass. A level to a charge that stayed includes that rearrangement, which needn't be undone when the carrier returns. With the passivant: In HSE06's charge +1 and 0 one of the stack's own H atoms has left its bond (Ga137–H160), which makes another defect. Its energy and levels include that reaction. ", "HSE06": -3.17, "HISS": -3.28, "r²SCAN": -2.96}], "agreement": {"margin": 0.05, "all methods": {"on_each_member's_sign": {"agree": 2, "disagree": 0}, "on_each_pair's_order": {"agree": 0, "disagree": 0, "too_close_to_tell": 1}}, "HISS against HSE06": {"on_each_member's_sign": {"agree": 2, "disagree": 0}, "on_each_pair's_order": {"agree": 0, "disagree": 0, "too_close_to_tell": 1}, "mean_difference": -0.105, "mean_absolute_difference_as_percent_of_the_mean_size": 3.3, "mean_absolute_difference_in_changes_between_members_as_percent_of_their_mean_size": null}, "r²SCAN against HSE06": {"on_each_member's_sign": {"agree": 2, "disagree": 0}, "on_each_pair's_order": {"agree": 0, "disagree": 0, "too_close_to_tell": 1}, "mean_difference": 0.195, "mean_absolute_difference_as_percent_of_the_mean_size": 6.1, "mean_absolute_difference_in_changes_between_members_as_percent_of_their_mean_size": null}}}]}